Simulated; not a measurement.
{"formula": "Ni4Pd2O9", "space_group": "P-3c1", "property": "electric field gradients and quadrupole couplings", "method": {"name": "r²SCAN+U (U = 2.4 eV on Ni)", "program": "our DFT code", "known_error": "In our tests on 74 crystals, none a known magnet or with a U, 83 quadrupole couplings lay typically 10% from the measured ones, but small ones can be far off, and in four salts with nearly degenerate d orbitals Fe's Mössbauer splittings were mostly 1.6 to 3 times too large."}, "notes": ["The gradients are for atoms at rest. Vzz is the tensor's principal value of largest size. A coupling is the size of eQVzz/h, for the isotope's tabulated quadrupole moment Q (Stone, IAEA, INDC(NDS)-0833, 2021). A site's number counts its element's sites in the structure's order.", "The gradients are those of the magnetic state, whose order, uneven filling of the orbitals or slight distortion can give a site a gradient or an asymmetry that the structure's symmetry forbids. Where it makes a site's atoms differ, the largest is given. An NQR line leaves out the hyperfine field of that order, which would split it.", "The remaining notes are on the crystal's structure and ground state.", "r²SCAN+U can choose the wrong magnetic order, or give one to a crystal that really has none."], "caution": "Some of these results are doubtful; see the notes after them.", "values": {"sites": {"Ni1": {"Vzz_1e21_V_per_m2": -0.77, "asymmetry": 0.0, "isotope": "61Ni", "quadrupole_coupling_size_MHz": 3.01, "highest_NQR_line_MHz": 1.5}, "Ni2": {"Vzz_1e21_V_per_m2": 0.47, "asymmetry": 0.0, "isotope": "61Ni", "quadrupole_coupling_size_MHz": 1.83, "highest_NQR_line_MHz": 0.916}, "Pd": {"Vzz_1e21_V_per_m2": null}, "O1": {"Vzz_1e21_V_per_m2": -9.28, "asymmetry": 0.13, "Vzz_axis": "at 49° to its shortest bond (to Ni)", "isotope": "17O", "quadrupole_coupling_size_MHz": 5.74, "highest_NQR_line_MHz": 1.72}, "O2": {"Vzz_1e21_V_per_m2": -8.71, "asymmetry": 0.97, "Vzz_axis": "at 90° to its shortest bond (to Ni)", "isotope": "17O", "quadrupole_coupling_size_MHz": 5.39, "highest_NQR_line_MHz": 1.43}}}, "structure": {"cell": {"a": 5.017, "c": 13.597}, "sites": [["Ni", "4d", "1/3", "2/3", 0.013], ["Ni", "4d", "1/3", "2/3", 0.3176], ["Pd", "4c", 0, 0, 0.1499], ["O", "6f", 0.301, 0, 0.25], ["O", "12g", 0.0235, 0.3646, 0.9181]], "relaxed_in": "r²SCAN+U (U = 2.4 eV on Ni)", "starting_structure": "a calculated one from the Alexandria database"}, "ground_state": {"method": "r²SCAN+U", "program": "our DFT code", "energy_above_hull_meV_per_atom": 40, "magnetic_order": "ferromagnetic", "kind_of_order_is_decided_in_this_method": false}, "notes_on_the_results": {"notes": ["In 10²¹ V/m², Vzz comes out as +0.91 (asymmetry 0.00) at Pd. That isn't given as a value, since it's what is left of large parts that cancel, on which our codes have disagreed.", "By Löwdin's projections, O1's p orbital along the axis of Vzz holds 1.81 electrons, and the two across it 1.58 each on average; O2's p orbital along the axis of Vzz holds 1.80 electrons, and the two across it 1.60 each on average. These counts move charge from anions to cations, so they compare only between sites with like neighbours, and to about 0.03 electron. In our tests such counts followed large changes of a gradient, but not always those of about 10%.", "The gradient at Ni1 and Ni2 is less sure than the known error says. In our repeats of gradients over 0.3 × 10²¹ V/m² that passed our other checks, our DFT code's and VASP's sizes differed by over a quarter at 17 of 48 sites of Ni and 12 of 44 of Ir, against 4% of all others.", "At Ni1 and Ni2, a coarser mesh of k-points may change the gradient by up to a quarter, or by 0.04 × 10²¹ V/m² where it is small.", "Where the asymmetry is near 1, Vzz's sign and axis say little.", "The remaining notes are on the crystal's structure and ground state.", "The magnetic order is undecided, since the lowest states are too close to rank with confidence.", "The Ni ions lie on a symmetry axis and, by a rough count from the net moment, may have their d level partly filled, and no run started from a Jahn–Teller distortion that alternates from ion to ion. So r²SCAN+U could have missed a gap that needs such a distortion, or an order of the orbitals or charges.", "The electrons with a U may settle in several states, and this is the lowest that a search found in this cell.", "The ground state's Fermi level lies about 0.4 eV below a gap of about 0.7 eV, with 4 holes between them for every 30 atoms.", "The crystal comes out as a metal with its U, which suits insulators: a U favours moments, and an order of charges or orbitals that would open a gap can be missed."]}, "run_times": {"this_property": ["Our DFT code, r²SCAN+U single point with electric field gradients, 2 runs (30 atoms, spin-polarised): 53 s (192 k-points) and 92 s (400 k-points) on 16 vCPUs (Intel Xeon).", "Our DFT code, r²SCAN+U single point (30 atoms, 400 k-points, spin-polarised): 1.8 min on 16 vCPUs (Intel Xeon).", "Together these used 68 vCPU-minutes."]}}